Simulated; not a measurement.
{"formula": "InGeS3", "space_group": "P-31m", "property": "one free layer's structure and bands, and the energy to peel it off the crystal", "method": {"name": "r²SCAN+rVV10, with HSE06 for the gap that is marked so", "program": "dft", "known_error": "In our tests its exfoliation energies lay within the wide scatter of measurements for three crystals and 35% under the one measurement for a fourth, the gaps of 11 monolayers were on average a fifth narrower than tunnelling spectra give on a substrate (which itself narrows them), and the ionisation energies of three dichalcogenides were within 0.15 eV of the usual values on a substrate, so that with the narrow gaps their affinities came out 0.4 to 0.6 eV too large, while wide-gap BN's ionisation energy was 1.5 eV too small. Those tests were all without HSE06."}, "notes": ["The layer's values leave out spin–orbit coupling.", "The shortest contact between the crystal's layers is S–S.", "The layer was relaxed with about 14 Å of vacuum between its images, keeping its symmetry, and wasn't tested for distortions or unstable vibrations. Its cell is converged to about 0.3% by its stress, with any steps made between relaxations in fixed cells.", "The space group and the ground state are the bulk crystal's, as are the sizes of the errors in the later notes, though their warnings about the method hold for the layer too.", "The remaining notes are on the crystal's structure and ground state.", "The gap in r²SCAN+rVV10 is typically 20 to 30% too narrow, by our tests."], "caution": "Some of these results are doubtful; see the notes after them.", "values": {"exfoliation_energy_meV_per_Å2": 15.6, "exfoliation_energy_meV_per_atom": 54, "exfoliation_energy_from_a_better_stacking_meV_per_Å2": 17.2, "layer_band_gap_eV": 2.18, "layer_gap_is_direct": false, "layer_least_direct_gap_eV": 2.53, "layer_valence_top_at": "a point 0.9 of the way from Γ to M", "layer_conduction_bottom_at": "Γ", "layer_band_gap_hse06_eV": 2.67, "layer_ionisation_energy_eV": 6.6, "layer_electron_affinity_eV": 4.42, "layer_magnetic_order": "none", "layer_thickness_between_outermost_nuclei_Å": 3.38, "layer_strain_when_freed_percent": 0.0, "layer_spacing_in_the_crystal_Å": 6.55, "shortest_contact_between_layers_Å": 3.73}, "structure": {"free_layer": {"layer_group_in_its_standard_setting": "p-31m", "cell": {"a": 6.298, "b": 6.298, "gamma": 120.0}, "columns": ["element", "x", "y", "height_Å"], "atoms": [["In", 0.3333, 0.6667, 0.0], ["In", 0.6667, 0.3333, 0.0], ["Ge", 0.0, 0.0, -1.168], ["Ge", 0.0, 0.0, 1.168], ["S", 0.0, 0.3435, -1.689], ["S", 0.3435, 0.0, -1.689], ["S", 0.6565, 0.6565, -1.689], ["S", 0.0, 0.6565, 1.689], ["S", 0.3435, 0.3435, 1.689], ["S", 0.6565, 0.0, 1.689]], "relaxed_in": "r²SCAN+rVV10"}, "bulk_crystal": {"cell": {"a": 6.298, "c": 6.548}, "sites": [["In", "2c", "1/3", "2/3", 0], ["Ge", "2e", 0, 0, 0.1782], ["S", "6k", 0.3433, 0, 0.2581]], "relaxed_in": "r²SCAN+rVV10", "starting_structure": "a calculated one from the Alexandria database"}}, "ground_state": {"method": "r²SCAN+rVV10", "program": "dft", "energy_above_hull_meV_per_atom": 0, "magnetic_order": "none"}, "notes_on_the_results": {"notes": ["By an estimate from runs of rigid layers, the crystal would gain 1.6 meV/Å² by sliding its layers to another stacking.", "Where the edges lie is less sure than the gap, since other valleys may come close.", "In HSE06, by the DFT code, at the same positions and without spin–orbit coupling, the layer's gap is 2.67 eV, indirect by 0.38 eV. The crystal's gap in HSE06 is 1.91 eV."]}, "run_times": {"this_property": ["r²SCAN+rVV10 single point, 9 runs (10 atoms): from 5 s to 19 s (both of those: 80 k-points) on 4 vCPUs, summing to 1.8 min.", "r²SCAN+rVV10 relaxation in a fixed cell, 2 runs (10 atoms, 16 k-points, cell with vacuum): 18 s (3 steps) and 29 s (4 steps) on 4 vCPUs (AMD EPYC).", "r²SCAN+rVV10 single point with band energies, 3 runs (10 atoms, 16 k-points, cell with vacuum): from 10 s (bands at 18 k-points) to 28 s (bands at 15 k-points) on 4 vCPUs (AMD EPYC), summing to 48 s.", "HSE06 single point with band energies (10 atoms, 32 k-points, bands at 4 k-points, cell with vacuum): 91 s on 32 vCPUs (AMD EPYC).", "HSE06 single point with band energies (10 atoms, 81 k-points, bands at 1 k-point): 59 s on 16 vCPUs (AMD EPYC).", "Together these used 78 vCPU-minutes."]}}